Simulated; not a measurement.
{"formula": "CuClF", "space_group": "Pmmn", "property": "band gap", "method": {"name": "HSE06, without phonons or spin–orbit coupling", "program": "dft", "known_error": "In our tests on 44 magnetic insulators of 3d metals, HSE06 missed the measured gap, mostly an edge of absorption, by 0.7 eV on average, and was usually too wide."}, "notes": ["Whether the gap is direct is judged in the zone of the magnetic cell, which is 4 times as large as the crystal's primitive cell and folds its bands.", "Excitations within a partly filled d shell can absorb light far below this gap.", "The remaining notes are on the crystal's structure and ground state.", "r²SCAN+rVV10 can choose the wrong magnetic order, or give one to a crystal that really has none."], "caution": "The crystal's structure or ground state is in some doubt; see the notes after the results.", "structure": {"origin_choice": 2, "cell": {"a": 3.142, "b": 4.279, "c": 7.753}, "sites": [["Cu", "2a", 0.25, 0.25, 0.137], ["Cl", "2b", 0.25, 0.75, 0.662], ["F", "2b", 0.25, 0.75, 0.0289]], "relaxed_in": "r²SCAN+rVV10", "starting_structure": "a calculated one from the Alexandria database"}, "values": {"band_gap_eV": 3.26, "gap_type": "direct", "least_direct_gap_eV": 3.26, "sizes_of_the_largest_moments_within_atomic_spheres_μB": {"Cu": 0.72, "Cl": 0.16}}, "ground_state": {"method": "r²SCAN+rVV10", "program": "dft", "energy_above_hull_meV_per_atom": 54, "band_gap_eV": 1.24, "magnetic_order": "antiferromagnetic"}, "notes_on_the_results": {"notes": ["The remaining notes are on the crystal's structure and ground state.", "In its magnetic order, a distortion shifts atoms by up to 0.03 Å, which is averaged out in the structure that is given."]}, "run_times": {"this_property": ["HSE06 single point with band energies (24 atoms, 3×3×3 k-mesh, bands at 9 k-points, spin-polarised): 64 s on 16 vCPUs (AMD EPYC)."]}}